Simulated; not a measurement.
{"formula": "La2O3", "space_group": "Ia-3", "property": "core-level binding energy in X-ray photoemission", "of": {"line": "O 1s"}, "method": {"name": "HSE06 without the valence electrons' spin–orbit coupling, with a core electron taken out of one atom in a supercell of 40 atoms, and the valence electrons relaxed (ΔSCF)", "program": "dft", "known_error": "In our tests without moments, this calculation in HSE06 missed 25 measured lines of B to Ti by 0.45 eV on average, mostly on the low side."}, "notes": ["The hole leaves the supercell charged. The DFT code adds 0.58 eV for its periodic images, with the electrons' permittivity of 4.0 that it gives in r²SCAN.", "Counted from the valence band's top, an energy tells as much of that top as of the atom's charge, and a spectrum that is counted from the Fermi level would lie higher.", "The energies are the calculation's own, with no measured line to set their scale. In the supercell, the DFT code's search for a lower state of the electrons was off. Satellites, vibrations and surfaces are left out.", "The remaining notes are on the crystal's structure and ground state.", "The gap in r²SCAN is typically 20 to 30% too narrow, by our tests."], "values": {"binding_energy_from_the_valence_band_top_eV": 525.78, "counted_from": "the valence band's top"}, "structure": {"cell": {"a": 11.379}, "sites": [["La", "8a", 0, 0, 0], ["La", "24d", 0.2789, 0, 0.25], ["O", "48e", 0.102, 0.1393, 0.6285]], "relaxed_in": "r²SCAN", "starting_structure": "a calculated one from the Materials Project"}, "ground_state": {"method": "r²SCAN", "program": "dft", "energy_above_hull_meV_per_atom": 0, "magnetic_order": "none"}, "notes_on_the_results": {"notes": ["The same calculation in plain r²SCAN gives 527.18 eV. Part of that difference is the core's own, and alike in all of the element's crystals."]}, "run_times": {"this_property": ["HSE06 single point (40 atoms, 2×2×2 k-mesh): 34 s on 16 vCPUs (AMD EPYC).", "r²SCAN DFPT permittivity and Born charges with their ground state (40 atoms, 3×3×3 k-mesh, 3×3×3 k-mesh for the density and further k-points of its own for the field's response): 36 s on 16 vCPUs (AMD EPYC).", "pydefect, image-charge correction: 2 s on 4 vCPUs (AMD EPYC).", "HSE06 ΔSCF core-level binding energy from a ground state and a spin-polarised core-hole run (40 atoms, 2×2×2 k-mesh): 13 min on 32 vCPUs (AMD EPYC).", "r²SCAN single point (40 atoms, 2×2×2 k-mesh): 10 s on 4 vCPUs (AMD EPYC).", "r²SCAN ΔSCF core-level binding energy from a ground state and a spin-polarised core-hole run (40 atoms, 2×2×2 k-mesh): 34 s on 16 vCPUs (AMD EPYC).", "Together these used 7.2 vCPU-hours."]}}